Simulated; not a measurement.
{"formula": "C7H9NOS", "space_group": "P2_1/c", "property": "orbital make-up of the electronic states", "method": {"name": "r²SCAN+rVV10, with Löwdin's projections of the states", "program": "our DFT code", "known_error": "In our tests on 61 crystals, our DFT code and VASP agreed within 0.05 eV on a centre and 1 point on a share nine times in ten, but another choice of orbitals often changes a share by 10 to 60% of itself, and typically moves a centre by 0.1 eV, or by 0.3 for an early metal's d and 0.7 for a metal's p."}, "notes": ["Our DFT code projects the states on free atoms' orbitals, made orthogonal by Löwdin's method, and our own script averages over energy, so counts and shares are approximate.", "A shell's centre is the mean energy of the middle 80% of its filled states, over all its element's atoms, and its marks are the means around their 10% and 90% points. Its count includes its share of the bonds, so a formally empty shell has one too.", "What a shell has below the lowest energy that is counted, as in the 2s bands of N, O and F, is left out, so its count can be short.", "Energies are from the valence-band top, and states are counted down to −12 eV. A shell may have gaps between its marks, so its centre is a mean and needn't be a level. Weight in a distant band can pull a mark far out, and the centre too.", "The shares of the highest filled and the lowest empty state are means over any states that are degenerate with them. Those within 0.3 eV can differ, since a flatter band nearby can outweigh that state.", "The rest of the states lies in shells that aren't named, such as most elements' outer s, or in no orbital, as between the atoms.", "The remaining notes are on the crystal's structure and ground state.", "In a crystal of molecules, the gap in r²SCAN+rVV10 was typically 35 to 45% narrower than by G₀W₀ in our tests."], "values": {"filled_shells": {"C 2p": {"electrons_per_atom": 2.9, "centre_eV": -4.56, "lower_mark_eV": -9.0, "upper_mark_eV": -1.0}, "H 1s": {"electrons_per_atom": 0.6, "centre_eV": -5.62, "lower_mark_eV": -9.8, "upper_mark_eV": -2.9}, "O 2p": {"electrons_per_atom": 4.8, "centre_eV": -2.85, "lower_mark_eV": -6.5, "upper_mark_eV": -0.3}, "N 2p": {"electrons_per_atom": 4.2, "centre_eV": -4.47, "lower_mark_eV": -8.6, "upper_mark_eV": -0.9}, "S 3p": {"electrons_per_atom": 2.6, "centre_eV": -4.72, "lower_mark_eV": -7.9, "upper_mark_eV": -0.3}}, "shares_within_0.3_eV_of_the_valence_band_top_percent": {"O 2p": 38, "S 3p": 20, "C 2p": 20, "N 2p": 8, "H 1s": 3, "the rest": 11}, "shares_within_0.3_eV_of_the_conduction_band_bottom_percent": {"C 2p": 80, "H 1s": 4, "S 3p": 3, "N 2p": 1, "O 2p": 1, "the rest": 10}, "shares_of_the_highest_filled_state_percent": {"O 2p": 45, "S 3p": 19, "C 2p": 13, "N 2p": 8, "H 1s": 3, "the rest": 11}, "shares_of_the_lowest_empty_state_percent": {"C 2p": 77, "H 1s": 7, "S 3p": 3, "N 2p": 2, "O 2p": 1, "the rest": 10}}, "structure": {"cell": {"a": 4.948, "b": 25.166, "c": 7.31, "beta": 127.32}, "sites": [["C", "4e", -0.0322, 0.1486, 0.1195], ["C", "4e", 0.0883, 0.6169, 0.0951], ["C", "4e", 0.0543, 0.1521, 0.3391], ["C", "4e", 0.2586, 0.6098, 0.5334], ["C", "4e", 0.3163, 0.5776, 0.2454], ["C", "4e", 0.401, 0.5751, 0.4655], ["C", "4e", 0.4655, 0.5398, 0.1702], ["H", "4e", -0.026, 0.1207, 0.5746], ["H", "4e", 0.0598, 0.7248, 0.7939], ["H", "4e", 0.2279, 0.1827, 0.4558], ["H", "4e", 0.3426, 0.7247, 0.7328], ["H", "4e", 0.3283, 0.6078, 0.7053], ["H", "4e", 0.5492, 0.561, 1.082], ["H", "4e", 0.2775, 0.5103, 0.0495], ["H", "4e", 0.3166, 0.0185, 0.1847], ["H", "4e", 0.5853, 0.5458, 0.5869], ["O", "4e", 0.2874, 0.2384, 0.2096], ["N", "4e", 0.147, 0.7049, 0.7168], ["S", "4e", 0.1817, 0.1918, 0.0493]], "relaxed_in": "r²SCAN+rVV10", "starting_structure": "a measured one from the Crystallography Open Database"}, "ground_state": {"method": "r²SCAN+rVV10", "program": "our DFT code", "energy_above_hull_meV_per_atom": 191, "magnetic_order": "none"}, "notes_on_the_results": {"notes": ["The remaining notes are on the crystal's structure and ground state.", "Its volume ends 8% smaller than in the measured structure from which it began. The calculation leaves out thermal and zero-point expansion."]}, "run_times": {"this_property": ["Our DFT code, r²SCAN+rVV10 single point with density of states (76 atoms, 75 k-points, 330-point k-mesh for the density of states): 4.8 min on 16 vCPUs (Intel Xeon)."]}}